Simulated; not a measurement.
{"series": "dissociative adsorption, as the crystal changes (reaction: Si₂H₆(g) → SiH₃* + SiH₃*; face: (110); cover of the other sites: none; site: two bonded surface atoms)", "what_changes": "the crystal", "about": "These values are gathered from the members' own records, and the series may have further members that aren't given here. A pair of members is compared in the methods that have both. The methods disagree on it if two put it in opposite orders, each by more than any stated margin, and it's otherwise too close to tell if one is within that margin. Signs are counted likewise. A percentage is null where the mean size is within the margin. Agreement between methods doesn't show that they're right.", "quantities": [{"quantity": "the barrier from the lowest earlier minimum on the surface to the saddle, in eV", "methods_and_checks": ["Plane-wave PAW DFT on slabs in the DFT code, with no zero-point terms. A learned potential proposed the structures, r²SCAN+rVV10 converged them, and any other method is a single point on those. This sort of step missed our check against measurements. Against 3 measured activation energies of hydrides' and HCl's sticking on Si(001) and Ge(001), with zero-point terms added and the lowest of our mechanisms for each, r²SCAN+rVV10 was off by 0.33 eV on average (98% of their mean size), and too low in each. On the same structures the error was 0.26 eV (77%) in HSE06-D3(BJ), 0.21 eV (62%) in rev-vdW-DF2, 0.19 eV (57%) in RPBE. An apparent activation energy of sticking is only a rough measure of the saddle's energy from the gas. RPBE has no dispersion term, so can put a state that dispersion binds, as it does a large adsorbed molecule, far too high. The methods' agreement is therefore also counted without it."], "members": [{"member": "AlSb, at two bonded surface atoms (bare Al and bare Sb)", "r²SCAN+rVV10": 1.43, "HSE06-D3(BJ)": 1.44, "rev-vdW-DF2": 1.38, "RPBE": 1.21, "ωB97M-V": 1.66}, {"member": "GaAs, at two bonded surface atoms (bare Ga and bare As)", "r²SCAN+rVV10": 1.43, "HSE06-D3(BJ)": 1.39, "rev-vdW-DF2": 1.4, "RPBE": 1.3, "ωB97M-V": 1.58}, {"member": "GaSb, at two bonded surface atoms (bare Ga and bare Sb)", "r²SCAN+rVV10": 1.56, "HSE06-D3(BJ)": 1.54, "rev-vdW-DF2": 1.53, "RPBE": 1.39, "ωB97M-V": 1.79}, {"member": "InAs, at two bonded surface atoms (bare In and bare As)", "r²SCAN+rVV10": 1.47, "HSE06-D3(BJ)": 1.42, "rev-vdW-DF2": 1.42, "RPBE": 1.35, "ωB97M-V": 1.61}, {"member": "InSb, at two bonded surface atoms (bare In and bare Sb)", "r²SCAN+rVV10": 1.64, "HSE06-D3(BJ)": 1.64, "rev-vdW-DF2": 1.58, "RPBE": 1.47, "ωB97M-V": 1.89}], "agreement": {"margin": 0.03, "all methods but RPBE": {"on_each_member's_sign": {"agree": 5, "disagree": 0}, "on_each_pair's_order": {"agree": 7, "disagree": 1, "too_close_to_tell": 2}}, "all methods": {"on_each_member's_sign": {"agree": 5, "disagree": 0}, "on_each_pair's_order": {"agree": 7, "disagree": 2, "too_close_to_tell": 1}}, "HSE06-D3(BJ) against r²SCAN+rVV10": {"on_each_member's_sign": {"agree": 5, "disagree": 0}, "on_each_pair's_order": {"agree": 7, "disagree": 0, "too_close_to_tell": 3}, "mean_difference": -0.02, "mean_absolute_difference_as_percent_of_the_mean_size": 1.6, "mean_absolute_difference_in_changes_between_members_as_percent_of_their_mean_size": 29.1}, "rev-vdW-DF2 against r²SCAN+rVV10": {"on_each_member's_sign": {"agree": 5, "disagree": 0}, "on_each_pair's_order": {"agree": 8, "disagree": 0, "too_close_to_tell": 2}, "mean_difference": -0.044, "mean_absolute_difference_as_percent_of_the_mean_size": 2.9, "mean_absolute_difference_in_changes_between_members_as_percent_of_their_mean_size": 14.5}, "ωB97M-V against r²SCAN+rVV10": {"on_each_member's_sign": {"agree": 5, "disagree": 0}, "on_each_pair's_order": {"agree": 7, "disagree": 1, "too_close_to_tell": 2}, "mean_difference": 0.2, "mean_absolute_difference_as_percent_of_the_mean_size": 13.3, "mean_absolute_difference_in_changes_between_members_as_percent_of_their_mean_size": 54.5}, "RPBE against r²SCAN+rVV10": {"on_each_member's_sign": {"agree": 5, "disagree": 0}, "on_each_pair's_order": {"agree": 9, "disagree": 0, "too_close_to_tell": 1}, "mean_difference": -0.162, "mean_absolute_difference_as_percent_of_the_mean_size": 10.8, "mean_absolute_difference_in_changes_between_members_as_percent_of_their_mean_size": 43.6}}}, {"quantity": "the largest rise on the whole way from the reactants to the products, any desorption included, in eV", "methods_and_checks": ["Plane-wave PAW DFT on slabs in the DFT code, with no zero-point terms. A learned potential proposed the structures, r²SCAN+rVV10 converged them, and any other method is a single point on those. This sort of step missed our check against measurements. Against 3 measured activation energies of hydrides' and HCl's sticking on Si(001) and Ge(001), with zero-point terms added and the lowest of our mechanisms for each, r²SCAN+rVV10 was off by 0.33 eV on average (98% of their mean size), and too low in each. On the same structures the error was 0.26 eV (77%) in HSE06-D3(BJ), 0.21 eV (62%) in rev-vdW-DF2, 0.19 eV (57%) in RPBE. An apparent activation energy of sticking is only a rough measure of the saddle's energy from the gas. RPBE has no dispersion term, so can put a state that dispersion binds, as it does a large adsorbed molecule, far too high. The methods' agreement is therefore also counted without it."], "members": [{"member": "AlSb, at two bonded surface atoms (bare Al and bare Sb)", "r²SCAN+rVV10": 1.43, "HSE06-D3(BJ)": 1.44, "rev-vdW-DF2": 1.38, "RPBE": 1.34, "ωB97M-V": 1.66}, {"member": "GaAs, at two bonded surface atoms (bare Ga and bare As)", "r²SCAN+rVV10": 1.43, "HSE06-D3(BJ)": 1.39, "rev-vdW-DF2": 1.4, "RPBE": 1.57, "ωB97M-V": 1.58}, {"member": "GaSb, at two bonded surface atoms (bare Ga and bare Sb)", "r²SCAN+rVV10": 1.56, "HSE06-D3(BJ)": 1.54, "rev-vdW-DF2": 1.53, "RPBE": 1.64, "ωB97M-V": 1.79}, {"member": "InAs, at two bonded surface atoms (bare In and bare As)", "r²SCAN+rVV10": 1.47, "HSE06-D3(BJ)": 1.42, "rev-vdW-DF2": 1.42, "RPBE": 1.58, "ωB97M-V": 1.61}, {"member": "InSb, at two bonded surface atoms (bare In and bare Sb)", "r²SCAN+rVV10": 1.64, "HSE06-D3(BJ)": 1.64, "rev-vdW-DF2": 1.58, "RPBE": 1.68, "ωB97M-V": 1.89}], "agreement": {"margin": 0.03, "all methods but RPBE": {"on_each_member's_sign": {"agree": 5, "disagree": 0}, "on_each_pair's_order": {"agree": 7, "disagree": 1, "too_close_to_tell": 2}}, "all methods": {"on_each_member's_sign": {"agree": 5, "disagree": 0}, "on_each_pair's_order": {"agree": 7, "disagree": 2, "too_close_to_tell": 1}}, "HSE06-D3(BJ) against r²SCAN+rVV10": {"on_each_member's_sign": {"agree": 5, "disagree": 0}, "on_each_pair's_order": {"agree": 7, "disagree": 0, "too_close_to_tell": 3}, "mean_difference": -0.02, "mean_absolute_difference_as_percent_of_the_mean_size": 1.6, "mean_absolute_difference_in_changes_between_members_as_percent_of_their_mean_size": 29.1}, "rev-vdW-DF2 against r²SCAN+rVV10": {"on_each_member's_sign": {"agree": 5, "disagree": 0}, "on_each_pair's_order": {"agree": 8, "disagree": 0, "too_close_to_tell": 2}, "mean_difference": -0.044, "mean_absolute_difference_as_percent_of_the_mean_size": 2.9, "mean_absolute_difference_in_changes_between_members_as_percent_of_their_mean_size": 14.5}, "ωB97M-V against r²SCAN+rVV10": {"on_each_member's_sign": {"agree": 5, "disagree": 0}, "on_each_pair's_order": {"agree": 7, "disagree": 1, "too_close_to_tell": 2}, "mean_difference": 0.2, "mean_absolute_difference_as_percent_of_the_mean_size": 13.3, "mean_absolute_difference_in_changes_between_members_as_percent_of_their_mean_size": 54.5}, "RPBE against r²SCAN+rVV10": {"on_each_member's_sign": {"agree": 5, "disagree": 0}, "on_each_pair's_order": {"agree": 8, "disagree": 0, "too_close_to_tell": 2}, "mean_difference": 0.056, "mean_absolute_difference_as_percent_of_the_mean_size": 6.1, "mean_absolute_difference_in_changes_between_members_as_percent_of_their_mean_size": 96.4}}}, {"quantity": "the saddle's energy from the gas, in eV", "methods_and_checks": ["Plane-wave PAW DFT on slabs in the DFT code, with no zero-point terms. A learned potential proposed the structures, r²SCAN+rVV10 converged them, and any other method is a single point on those. This sort of step missed our check against measurements. Against 3 measured activation energies of hydrides' and HCl's sticking on Si(001) and Ge(001), with zero-point terms added and the lowest of our mechanisms for each, r²SCAN+rVV10 was off by 0.33 eV on average (98% of their mean size), and too low in each. On the same structures the error was 0.26 eV (77%) in HSE06-D3(BJ), 0.21 eV (62%) in rev-vdW-DF2, 0.19 eV (57%) in RPBE. An apparent activation energy of sticking is only a rough measure of the saddle's energy from the gas. RPBE has no dispersion term, so can put a state that dispersion binds, as it does a large adsorbed molecule, far too high. The methods' agreement is therefore also counted without it."], "members": [{"member": "AlSb, at two bonded surface atoms (bare Al and bare Sb)", "r²SCAN+rVV10": 0.76, "HSE06-D3(BJ)": 0.52, "rev-vdW-DF2": 0.78, "RPBE": 1.34, "ωB97M-V": 0.9}, {"member": "GaAs, at two bonded surface atoms (bare Ga and bare As)", "r²SCAN+rVV10": 0.81, "HSE06-D3(BJ)": 0.55, "rev-vdW-DF2": 0.88, "RPBE": 1.57, "ωB97M-V": 0.9}, {"member": "GaSb, at two bonded surface atoms (bare Ga and bare Sb)", "r²SCAN+rVV10": 1.0, "HSE06-D3(BJ)": 0.74, "rev-vdW-DF2": 1.05, "RPBE": 1.64, "ωB97M-V": 1.13}, {"member": "InAs, at two bonded surface atoms (bare In and bare As)", "r²SCAN+rVV10": 0.89, "HSE06-D3(BJ)": 0.65, "rev-vdW-DF2": 0.95, "RPBE": 1.58, "ωB97M-V": 0.96}, {"member": "InSb, at two bonded surface atoms (bare In and bare Sb)", "r²SCAN+rVV10": 1.12, "HSE06-D3(BJ)": 0.9, "rev-vdW-DF2": 1.13, "RPBE": 1.68, "ωB97M-V": 1.28}], "agreement": {"margin": 0.03, "all methods but RPBE": {"on_each_member's_sign": {"agree": 5, "disagree": 0}, "on_each_pair's_order": {"agree": 9, "disagree": 0, "too_close_to_tell": 1}}, "all methods": {"on_each_member's_sign": {"agree": 5, "disagree": 0}, "on_each_pair's_order": {"agree": 8, "disagree": 0, "too_close_to_tell": 2}}, "HSE06-D3(BJ) against r²SCAN+rVV10": {"on_each_member's_sign": {"agree": 5, "disagree": 0}, "on_each_pair's_order": {"agree": 9, "disagree": 0, "too_close_to_tell": 1}, "mean_difference": -0.244, "mean_absolute_difference_as_percent_of_the_mean_size": 26.6, "mean_absolute_difference_in_changes_between_members_as_percent_of_their_mean_size": 11.0}, "rev-vdW-DF2 against r²SCAN+rVV10": {"on_each_member's_sign": {"agree": 5, "disagree": 0}, "on_each_pair's_order": {"agree": 10, "disagree": 0}, "mean_difference": 0.042, "mean_absolute_difference_as_percent_of_the_mean_size": 4.6, "mean_absolute_difference_in_changes_between_members_as_percent_of_their_mean_size": 17.6}, "ωB97M-V against r²SCAN+rVV10": {"on_each_member's_sign": {"agree": 5, "disagree": 0}, "on_each_pair's_order": {"agree": 9, "disagree": 0, "too_close_to_tell": 1}, "mean_difference": 0.118, "mean_absolute_difference_as_percent_of_the_mean_size": 12.9, "mean_absolute_difference_in_changes_between_members_as_percent_of_their_mean_size": 25.3}, "RPBE against r²SCAN+rVV10": {"on_each_member's_sign": {"agree": 5, "disagree": 0}, "on_each_pair's_order": {"agree": 9, "disagree": 0, "too_close_to_tell": 1}, "mean_difference": 0.646, "mean_absolute_difference_as_percent_of_the_mean_size": 70.5, "mean_absolute_difference_in_changes_between_members_as_percent_of_their_mean_size": 56.0}}}, {"quantity": "the adsorption energy, in eV", "methods_and_checks": ["Plane-wave PAW DFT on slabs in the DFT code, with no zero-point terms. A learned potential proposed the structures, r²SCAN+rVV10 converged them, and any other method is a single point on those. This sort of step missed our check against measurements. Against 3 measured activation energies of hydrides' and HCl's sticking on Si(001) and Ge(001), with zero-point terms added and the lowest of our mechanisms for each, r²SCAN+rVV10 was off by 0.33 eV on average (98% of their mean size), and too low in each. On the same structures the error was 0.26 eV (77%) in HSE06-D3(BJ), 0.21 eV (62%) in rev-vdW-DF2, 0.19 eV (57%) in RPBE. An apparent activation energy of sticking is only a rough measure of the saddle's energy from the gas. RPBE has no dispersion term, so can put a state that dispersion binds, as it does a large adsorbed molecule, far too high. The methods' agreement is therefore also counted without it."], "members": [{"member": "AlSb, at two bonded surface atoms (bare Al and bare Sb)", "r²SCAN+rVV10": -0.67, "HSE06-D3(BJ)": -0.92, "rev-vdW-DF2": -0.6, "RPBE": 0.13, "ωB97M-V": -0.76}, {"member": "GaAs, at two bonded surface atoms (bare Ga and bare As)", "r²SCAN+rVV10": -0.62, "HSE06-D3(BJ)": -0.83, "rev-vdW-DF2": -0.52, "RPBE": 0.26, "ωB97M-V": -0.68}, {"member": "GaSb, at two bonded surface atoms (bare Ga and bare Sb)", "r²SCAN+rVV10": -0.56, "HSE06-D3(BJ)": -0.8, "rev-vdW-DF2": -0.48, "RPBE": 0.25, "ωB97M-V": -0.66}, {"member": "InAs, at two bonded surface atoms (bare In and bare As)", "r²SCAN+rVV10": -0.58, "HSE06-D3(BJ)": -0.77, "rev-vdW-DF2": -0.48, "RPBE": 0.23, "ωB97M-V": -0.65}, {"member": "InSb, at two bonded surface atoms (bare In and bare Sb)", "r²SCAN+rVV10": -0.52, "HSE06-D3(BJ)": -0.73, "rev-vdW-DF2": -0.45, "RPBE": 0.21, "ωB97M-V": -0.61}], "agreement": {"margin": 0.03, "all methods but RPBE": {"on_each_member's_sign": {"agree": 5, "disagree": 0}, "on_each_pair's_order": {"agree": 5, "disagree": 0, "too_close_to_tell": 5}}, "all methods": {"on_each_member's_sign": {"agree": 0, "disagree": 5}, "on_each_pair's_order": {"agree": 4, "disagree": 2, "too_close_to_tell": 4}}, "HSE06-D3(BJ) against r²SCAN+rVV10": {"on_each_member's_sign": {"agree": 5, "disagree": 0}, "on_each_pair's_order": {"agree": 8, "disagree": 0, "too_close_to_tell": 2}, "mean_difference": -0.22, "mean_absolute_difference_as_percent_of_the_mean_size": 37.3, "mean_absolute_difference_in_changes_between_members_as_percent_of_their_mean_size": 41.7}, "rev-vdW-DF2 against r²SCAN+rVV10": {"on_each_member's_sign": {"agree": 5, "disagree": 0}, "on_each_pair's_order": {"agree": 7, "disagree": 0, "too_close_to_tell": 3}, "mean_difference": 0.084, "mean_absolute_difference_as_percent_of_the_mean_size": 14.2, "mean_absolute_difference_in_changes_between_members_as_percent_of_their_mean_size": 25.0}, "ωB97M-V against r²SCAN+rVV10": {"on_each_member's_sign": {"agree": 5, "disagree": 0}, "on_each_pair's_order": {"agree": 7, "disagree": 0, "too_close_to_tell": 3}, "mean_difference": -0.082, "mean_absolute_difference_as_percent_of_the_mean_size": 13.9, "mean_absolute_difference_in_changes_between_members_as_percent_of_their_mean_size": 27.8}, "RPBE against r²SCAN+rVV10": {"on_each_member's_sign": {"agree": 0, "disagree": 5}, "on_each_pair's_order": {"agree": 4, "disagree": 2, "too_close_to_tell": 4}, "mean_difference": 0.806, "mean_absolute_difference_as_percent_of_the_mean_size": 136.6, "mean_absolute_difference_in_changes_between_members_as_percent_of_their_mean_size": 86.1}}}, {"quantity": "the reaction energy, in eV", "methods_and_checks": ["Plane-wave PAW DFT on slabs in the DFT code, with no zero-point terms. A learned potential proposed the structures, r²SCAN+rVV10 converged them, and any other method is a single point on those. This sort of step missed our check against measurements. Against 3 measured activation energies of hydrides' and HCl's sticking on Si(001) and Ge(001), with zero-point terms added and the lowest of our mechanisms for each, r²SCAN+rVV10 was off by 0.33 eV on average (98% of their mean size), and too low in each. On the same structures the error was 0.26 eV (77%) in HSE06-D3(BJ), 0.21 eV (62%) in rev-vdW-DF2, 0.19 eV (57%) in RPBE. An apparent activation energy of sticking is only a rough measure of the saddle's energy from the gas. RPBE has no dispersion term, so can put a state that dispersion binds, as it does a large adsorbed molecule, far too high. The methods' agreement is therefore also counted without it."], "members": [{"member": "AlSb, at two bonded surface atoms (bare Al and bare Sb)", "r²SCAN+rVV10": -0.85, "HSE06-D3(BJ)": -1.17, "rev-vdW-DF2": -0.78, "RPBE": -0.12, "ωB97M-V": -0.96}, {"member": "GaAs, at two bonded surface atoms (bare Ga and bare As)", "r²SCAN+rVV10": -1.03, "HSE06-D3(BJ)": -1.31, "rev-vdW-DF2": -0.87, "RPBE": -0.06, "ωB97M-V": -1.14}, {"member": "GaSb, at two bonded surface atoms (bare Ga and bare Sb)", "r²SCAN+rVV10": -0.85, "HSE06-D3(BJ)": -1.17, "rev-vdW-DF2": -0.71, "RPBE": 0.0, "ωB97M-V": -0.99}, {"member": "InAs, at two bonded surface atoms (bare In and bare As)", "r²SCAN+rVV10": -0.92, "HSE06-D3(BJ)": -1.19, "rev-vdW-DF2": -0.78, "RPBE": -0.07, "ωB97M-V": -1.06}, {"member": "InSb, at two bonded surface atoms (bare In and bare Sb)", "r²SCAN+rVV10": -0.66, "HSE06-D3(BJ)": -0.96, "rev-vdW-DF2": -0.55, "RPBE": 0.08, "ωB97M-V": -0.82}], "agreement": {"margin": 0.03, "all methods but RPBE": {"on_each_member's_sign": {"agree": 5, "disagree": 0}, "on_each_pair's_order": {"agree": 7, "disagree": 0, "too_close_to_tell": 3}}, "all methods": {"on_each_member's_sign": {"agree": 3, "disagree": 1, "too_close_to_tell": 1}, "on_each_pair's_order": {"agree": 5, "disagree": 2, "too_close_to_tell": 3}}, "HSE06-D3(BJ) against r²SCAN+rVV10": {"on_each_member's_sign": {"agree": 5, "disagree": 0}, "on_each_pair's_order": {"agree": 7, "disagree": 0, "too_close_to_tell": 3}, "mean_difference": -0.298, "mean_absolute_difference_as_percent_of_the_mean_size": 34.6, "mean_absolute_difference_in_changes_between_members_as_percent_of_their_mean_size": 17.3}, "rev-vdW-DF2 against r²SCAN+rVV10": {"on_each_member's_sign": {"agree": 5, "disagree": 0}, "on_each_pair's_order": {"agree": 8, "disagree": 0, "too_close_to_tell": 2}, "mean_difference": 0.124, "mean_absolute_difference_as_percent_of_the_mean_size": 14.4, "mean_absolute_difference_in_changes_between_members_as_percent_of_their_mean_size": 25.9}, "ωB97M-V against r²SCAN+rVV10": {"on_each_member's_sign": {"agree": 5, "disagree": 0}, "on_each_pair's_order": {"agree": 9, "disagree": 0, "too_close_to_tell": 1}, "mean_difference": -0.132, "mean_absolute_difference_as_percent_of_the_mean_size": 15.3, "mean_absolute_difference_in_changes_between_members_as_percent_of_their_mean_size": 16.0}, "RPBE against r²SCAN+rVV10": {"on_each_member's_sign": {"agree": 3, "disagree": 1, "too_close_to_tell": 1}, "on_each_pair's_order": {"agree": 6, "disagree": 2, "too_close_to_tell": 2}, "mean_difference": 0.828, "mean_absolute_difference_as_percent_of_the_mean_size": 96.1, "mean_absolute_difference_in_changes_between_members_as_percent_of_their_mean_size": 72.8}}}]}